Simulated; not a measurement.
{"formula": "CaHf(SO4)3", "space_group": "R3c", "property": "elastic stiffness", "method": {"name": "r²SCAN, from the stresses under strains of about 1% with the atoms relaxed, at 0 K", "program": "dft", "known_error": "In our tests of r²SCAN on semiconductors and insulators without moments, the bulk modulus was typically 6% from the measured one (167 crystals), and the shear modulus 4%, mostly too high (57)."}, "notes": ["The constants are the independent ones, in Voigt's notation, with x along a and y in the plane of a and b.", "The first three moduli are a polycrystal's, as Hill's means of Reuss's and Voigt's bounds, and they give the sound speeds and the Debye temperature. The hydrostatic bulk modulus is a single crystal's, in the limit of zero pressure. The minimum conductivity is Cahill's estimate of what vibrations alone would carry in the same solid fully disordered, at high temperature, and isn't the crystal's.", "An elastically stable crystal can still have unstable vibrations.", "The values leave out spin–orbit coupling.", "The remaining notes are on the crystal's structure and ground state.", "The gap in r²SCAN is typically 20 to 30% too narrow, by our tests."], "caution": "Some of these results are doubtful; see the notes after them.", "values": {"bulk_modulus_GPa": 74.1, "shear_modulus_GPa": 20.8, "young_modulus_GPa": 57.2, "poisson_ratio": 0.37, "elastically_stable": true, "elastic_constants_GPa": {"C11": 100, "C12": 48.4, "C13": 72.3, "C33": 81.1, "C44": 48.3, "C14": -19.2}, "density_g_per_cm3": 3.09, "hydrostatic_bulk_modulus_GPa": 73.9, "bulk_modulus_bounds_GPa": [73.9, 74.2], "shear_modulus_bounds_GPa": [11.3, 30.4], "universal_anisotropy_index": 8.5, "bulk_over_shear_modulus": 3.55, "young_moduli_along_x_y_z_GPa": [25.7, 25.7, 10.8], "linear_compressibilities_along_x_y_z_per_TPa": [5.48, 5.48, 2.55], "longitudinal_sound_speed_km_per_s": 5.74, "transverse_sound_speed_km_per_s": 2.6, "mean_sound_speed_km_per_s": 2.93, "debye_temperature_K": 346, "minimum_lattice_thermal_conductivity_W_per_m_K": 0.96}, "structure": {"cell": {"a": 8.948, "c": 23.542}, "sites": [["Ca", "6a", 0, 0, -0.0015], ["Hf", "6a", 0, 0, 0.2103], ["S", "18b", 0.0702, 0.3718, 0.2763], ["O", "18b", 0.0279, 0.207, 0.5617], ["O", "18b", 0.0786, 0.2126, 0.2616], ["O", "18b", 0.0914, 0.4363, 0.6277], ["O", "18b", 0.194, 0.452, 0.3253]], "relaxed_in": "r²SCAN", "starting_structure": "a calculated one from the Materials Project"}, "ground_state": {"method": "r²SCAN", "program": "dft", "energy_above_hull_meV_per_atom": 0, "magnetic_order": "none"}, "notes_on_the_results": {"notes": ["The crystal is so anisotropic that its polycrystal's shear modulus, and what follows from that, is only a rough guide."]}, "run_times": {"this_property": ["r²SCAN relaxation in a fixed cell for the elastic constants, 5 runs (34 atoms, 50 k-points): from 31 s (5 steps) to 87 s (7 steps) on 16 vCPUs (AMD EPYC), summing to 4.7 min."]}}